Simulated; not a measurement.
{"series": "Y adatoms on faces of Cu", "what_changes": "the face", "about": "These values are gathered from the members' own records, and the series may have further members that aren't given here. A pair of members is compared in the methods that have both. The methods disagree on it if two put it in opposite orders, each by more than any stated margin, and it's otherwise too close to tell if one is within that margin. Signs are counted likewise. A percentage is null where the mean size is within the margin. Agreement between methods doesn't show that they're right.", "quantities": [{"quantity": "barrier for hopping, in the easiest direction, in eV", "methods_and_checks": ["Plane-wave PAW in the DFT code. Sites and paths were searched on a learned potential that was corrected to each member's first method, and were converged in every semilocal one, while any hybrid's values are single points. A barrier for hopping is the highest saddle on the lowest route that was found from the adatom's lowest site to a copy of it, less that site's energy. On flat faces, mostly of metals, r²SCAN+rVV10's barriers have a median error of 26% against 87 measurements, which misses our mark of 20%."], "members": [{"member": "Cu(100)", "r²SCAN+rVV10": 0.273, "PBEsol": 0.298, "RPBE": 0.269}, {"member": "Cu(110)", "r²SCAN+rVV10": 0.041, "PBEsol": 0.025, "RPBE": 0.03}, {"member": "Cu(111)", "r²SCAN+rVV10": 0.017, "PBEsol": 0.02, "RPBE": 0.013}], "agreement": {"margin": 0.02, "all methods": {"on_each_member's_sign": {"agree": 2, "disagree": 0, "too_close_to_tell": 1}, "on_each_pair's_order": {"agree": 2, "disagree": 0, "too_close_to_tell": 1}}, "PBEsol against r²SCAN+rVV10": {"on_each_member's_sign": {"agree": 2, "disagree": 0, "too_close_to_tell": 1}, "on_each_pair's_order": {"agree": 2, "disagree": 0, "too_close_to_tell": 1}, "mean_difference": 0.004, "mean_absolute_difference_as_percent_of_the_mean_size": 13.3, "mean_absolute_difference_in_changes_between_members_as_percent_of_their_mean_size": 16.0}, "RPBE against r²SCAN+rVV10": {"on_each_member's_sign": {"agree": 2, "disagree": 0, "too_close_to_tell": 1}, "on_each_pair's_order": {"agree": 2, "disagree": 0, "too_close_to_tell": 1}, "mean_difference": -0.00633, "mean_absolute_difference_as_percent_of_the_mean_size": 5.7, "mean_absolute_difference_in_changes_between_members_as_percent_of_their_mean_size": 2.7}}}, {"quantity": "adsorption energy, in eV", "methods_and_checks": ["Plane-wave PAW in the DFT code. Sites and paths were searched on a learned potential that was corrected to each member's first method, and were converged in every semilocal one, while any hybrid's values are single points. An adsorption energy is from the clean slab and the free atom, and is negative where the atom binds. Against 26 measured adsorption energies of metal atoms, nearly all on metals, r²SCAN+rVV10's median error is 26% (0.53 eV; always guessing the measured median gives 15%), and it binds too strongly in 21. That misses our mark of 10%."], "members": [{"member": "Cu(100)", "r²SCAN+rVV10": -4.35, "PBEsol": -4.628, "RPBE": -3.485}, {"member": "Cu(110)", "r²SCAN+rVV10": -4.775, "PBEsol": -5.06, "RPBE": -3.935}, {"member": "Cu(111)", "r²SCAN+rVV10": -4.307, "PBEsol": -4.522, "RPBE": -3.423}], "agreement": {"margin": 0.02, "all methods": {"on_each_member's_sign": {"agree": 3, "disagree": 0}, "on_each_pair's_order": {"agree": 3, "disagree": 0}}, "PBEsol against r²SCAN+rVV10": {"on_each_member's_sign": {"agree": 3, "disagree": 0}, "on_each_pair's_order": {"agree": 3, "disagree": 0}, "mean_difference": -0.259, "mean_absolute_difference_as_percent_of_the_mean_size": 5.8, "mean_absolute_difference_in_changes_between_members_as_percent_of_their_mean_size": 15.0}, "RPBE against r²SCAN+rVV10": {"on_each_member's_sign": {"agree": 3, "disagree": 0}, "on_each_pair's_order": {"agree": 3, "disagree": 0}, "mean_difference": 0.863, "mean_absolute_difference_as_percent_of_the_mean_size": 19.3, "mean_absolute_difference_in_changes_between_members_as_percent_of_their_mean_size": 9.4}}}]}